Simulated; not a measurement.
{"formula": "RbZnBP2O8", "space_group": "P-1", "property": "elastic stiffness", "method": {"name": "r²SCAN, from the stresses under strains of about 1% with the atoms relaxed, at 0 K", "program": "dft", "known_error": "In our tests of r²SCAN on semiconductors and insulators without moments, the bulk modulus was typically 6% from the measured one (167 crystals), and the shear modulus 4%, mostly too high (57)."}, "notes": ["The constants are the independent ones, in Voigt's notation, with x along a and y in the plane of a and b.", "The first three moduli are a polycrystal's, as Hill's means of Reuss's and Voigt's bounds, and they give the sound speeds and the Debye temperature. The hydrostatic bulk modulus is a single crystal's, in the limit of zero pressure. The minimum conductivity is Cahill's estimate of what vibrations alone would carry in the same solid fully disordered, at high temperature, and isn't the crystal's.", "An elastically stable crystal can still have unstable vibrations.", "The remaining notes are on the crystal's structure and ground state.", "The gap in r²SCAN is typically 20 to 30% too narrow, by our tests."], "caution": "Some of these results are doubtful; see the notes after them.", "structure": {"cell": {"a": 7.46, "b": 7.632, "c": 7.855, "alpha": 118.78, "beta": 101.7, "gamma": 103.62}, "sites": [["Rb", "2i", 0.229, 0.3367, 0.0852], ["Zn", "2i", 0.3016, 0.7058, 0.7585], ["B", "2i", 0.2016, 0.9251, 0.4314], ["P", "2i", 0.0499, 0.2211, 0.4158], ["P", "2i", 0.465, 0.8877, 0.2234], ["O", "2i", 0.0519, 0.7515, 0.4225], ["O", "2i", 0.0935, 0.818, 0.7797], ["O", "2i", 0.095, 0.0127, 0.3353], ["O", "2i", 0.2379, 0.4206, 0.5201], ["O", "2i", 0.3036, 0.8139, 0.3005], ["O", "2i", 0.3356, 0.0967, 0.6467], ["O", "2i", 0.4118, 0.6993, 0.0009], ["O", "2i", 0.4808, 0.1006, 0.2484]], "relaxed_in": "r²SCAN", "starting_structure": "a measured one from the Crystallography Open Database"}, "values": {"bulk_modulus_GPa": 35.0, "shear_modulus_GPa": 18.6, "young_modulus_GPa": 47.5, "poisson_ratio": 0.27, "elastically_stable": true, "elastic_constants_GPa": {"C11": 72.8, "C12": 21.1, "C13": 15.5, "C22": 53.0, "C23": 22.2, "C33": 75.5, "C44": 15.8, "C55": 20.3, "C66": 29.7, "C14": -0.8, "C15": -3.1, "C16": 5.8, "C24": 5.4, "C25": -3.8, "C26": 4.6, "C34": -10.6, "C35": 9.3, "C36": -5.8, "C45": -2.0, "C46": 3.2, "C56": -16.2}, "density_g_per_cm3": 3.3, "hydrostatic_bulk_modulus_GPa": 34.6, "bulk_modulus_bounds_GPa": [34.6, 35.4], "shear_modulus_bounds_GPa": [14.6, 22.7], "universal_anisotropy_index": 2.8, "bulk_over_shear_modulus": 1.88, "young_moduli_along_x_y_z_GPa": [62.7, 36.5, 50.2], "linear_compressibilities_along_x_y_z_per_TPa": [8.75, 11.7, 8.46], "longitudinal_sound_speed_km_per_s": 4.26, "transverse_sound_speed_km_per_s": 2.38, "mean_sound_speed_km_per_s": 2.64, "debye_temperature_K": 330, "minimum_lattice_thermal_conductivity_W_per_m_K": 0.88}, "measured": ["Measured: density 3.304 g/cm³ (triclinic, calculated from X-ray cell)."], "ground_state": {"method": "r²SCAN", "program": "dft", "energy_above_hull_meV_per_atom": 0, "magnetic_order": "none"}, "notes_on_the_results": {"notes": ["The crystal is so anisotropic that its polycrystal's shear modulus, and what follows from that, is only a rough guide."]}, "run_times": {"this_property": ["r²SCAN relaxation in a fixed cell for the elastic constants, 13 runs (26 atoms, 4×4×4 k-mesh): from 20 s to 47 s (both of those: 6 steps) on 16 vCPUs (AMD EPYC), summing to 7.2 min."]}}